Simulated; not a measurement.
{"series": "Crystals of M(C9H19N2)(C5Me5)2 (C9H19N2 is CCC(=NC(C)C)[N-]C(C)C; C5Me5 is Cc1c(C)c(C)[c-](C)c1C)", "what_changes": "the metal M, or the crystal's form", "about": "These values are gathered from the members' own records, and the series may have further members that aren't given here. A pair of members is compared in the methods that have both. The methods disagree on it if two put it in opposite orders, each by more than any stated margin, and it's otherwise too close to tell if one is within that margin. Signs are counted likewise. A percentage is null where the mean size is within the margin. Agreement between methods doesn't show that they're right.", "quantities": [{"quantity": "the static energy of sublimation, in kJ/mol", "methods_and_checks": ["Plane-wave PAW DFT in VASP 6.6.1, at 520 eV, without spin–orbit coupling. rev-vdW-DF2 relaxed the crystal, with its cell and in its starting symmetry unless a mode at Γ proved clearly unstable, and the free molecule. r²SCAN-D4, r²SCAN+rVV10 and, in all but the dearest crystals, PBE0-D4 are single points on those structures. The compound is taken to stay this crystal and to evaporate whole: melting, other crystal forms, the loss of a ligand and decomposition weren't calculated, so a value doesn't show that it can be sublimed. In a check against measurements, rev-vdW-DF2 met our marks for enthalpies and temperatures, but missed our mark for changes between like compounds. They're mostly halides, carbonyls, cyclopentadienyls and β-diketonates, with no amide or alkoxide. Some vibrations, single points and gases' shapes were redone after its first scores. On 69 measured crystals the enthalpy's mean error was 13% in rev-vdW-DF2, 13% in r²SCAN-D4, 19% in r²SCAN+rVV10 and 11% in PBE0-D4, with biases of +8%, +3%, +17% and +3%. Part of that is the measurements', as two of one compound differ by 13% on average, in the 39 that have several. In rev-vdW-DF2 the change between 92 like pairs was off by 14 kJ/mol (81% of its mean size), with the right sign in 40 of the 53 changes of 10 kJ/mol or more. On 29, the kelvins at which a measured pressure is reached were off by 8%, 12%, 8% and 12%, in that order of methods, and the pressures by a mean 1.0, 1.6, 1.0 and 1.7 powers of ten. For the 16 metal-organics, hypothetical packings included, log10 of the calculated pressure over the measured one averaged +1.2, +1.9, +0.1 and +2.4, and 9 M(acac)3's entropies of sublimation were 12 to 20% too high, which r²SCAN+rVV10's high enthalpies offset. Hypothetical packings were off by 24% in 25 enthalpies and 15% in 6 temperatures, in rev-vdW-DF2. The worst temperature, ZrBr4's, was off by -44%."], "members": [{"member": "Y(C9H19N2)(C5Me5)2 in P2_1/c, COD 4129587", "rev-vdW-DF2": 152.4, "r²SCAN-D4": 130.4, "r²SCAN+rVV10": 156.6, "PBE0-D4": 121.0}, {"member": "La(C9H19N2)(C5Me5)2 in P2_1/c, hypothetical, packed as its analogue in COD 4129587", "rev-vdW-DF2": 151.7, "r²SCAN-D4": 130.8, "r²SCAN+rVV10": 155.8, "PBE0-D4": 122.2}, {"member": "Gd(C9H19N2)(C5Me5)2 in P2_1/c, hypothetical, packed as its analogue in COD 4129587", "rev-vdW-DF2": 152.5, "r²SCAN-D4": 131.0, "r²SCAN+rVV10": 156.9, "PBE0-D4": 121.9}, {"member": "Lu(C9H19N2)(C5Me5)2 in P2_1/c, hypothetical, packed as its analogue in COD 4129587", "rev-vdW-DF2": 153.5, "r²SCAN-D4": 130.3, "r²SCAN+rVV10": 157.3, "PBE0-D4": 121.0}], "agreement": {"margin": 2.0, "all methods": {"on_each_member's_sign": {"agree": 4, "disagree": 0}, "on_each_pair's_order": {"agree": 0, "disagree": 0, "too_close_to_tell": 6}}, "r²SCAN-D4 against rev-vdW-DF2": {"on_each_member's_sign": {"agree": 4, "disagree": 0}, "on_each_pair's_order": {"agree": 0, "disagree": 0, "too_close_to_tell": 6}, "mean_difference": -21.9, "mean_absolute_difference_as_percent_of_the_mean_size": 14.4, "mean_absolute_difference_in_changes_between_members_as_percent_of_their_mean_size": null}, "r²SCAN+rVV10 against rev-vdW-DF2": {"on_each_member's_sign": {"agree": 4, "disagree": 0}, "on_each_pair's_order": {"agree": 0, "disagree": 0, "too_close_to_tell": 6}, "mean_difference": 4.13, "mean_absolute_difference_as_percent_of_the_mean_size": 2.7, "mean_absolute_difference_in_changes_between_members_as_percent_of_their_mean_size": null}, "PBE0-D4 against rev-vdW-DF2": {"on_each_member's_sign": {"agree": 4, "disagree": 0}, "on_each_pair's_order": {"agree": 0, "disagree": 0, "too_close_to_tell": 6}, "mean_difference": -31.0, "mean_absolute_difference_as_percent_of_the_mean_size": 20.3, "mean_absolute_difference_in_changes_between_members_as_percent_of_their_mean_size": null}}}]}